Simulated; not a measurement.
{"formula": "Zn2Mo3O8", "space_group": "P6_3mc", "property": "the gap in a hybrid made for molecules, with unscreened exchange at long range", "method": {"name": "a long-range corrected hybrid, starting from the crystal as relaxed in r²SCAN+U (U = 2.7 eV on Mo)", "program": "dft", "settings": {"hybrid": "CAM-B3LYP"}, "run_in": "CAM-B3LYP", "as_run": ["The DFT code calculated the crystal as relaxed in r²SCAN+U, with no atom moved, in CAM-B3LYP, which has 19% exact exchange at short range and 65% at long range, with parameters fitted to molecules."], "in_general": "CAM-B3LYP (Yanai et al., 2004) and LC-ωPBE (Vydrov and Scuseria, 2006) lack a crystal's screening. Spin–orbit coupling and zero-point motion are left out. Allowing for those, in our tests CAM-B3LYP's gaps were 1 to 3 eV too wide in semiconductors and main-group oxides, and LC-ωPBE's 4 to 5, reaching 5 and 7 with partly filled d shells. CAM-B3LYP was within about 1 eV in alkali halides and alkaline-earth fluorides. The DFT code gives the levels and the moments. Our own scripts find the band edges, taking levels between the k-mesh's points from a like hybrid of shorter range."}, "structure": {"cell": {"a": 5.773, "c": 9.91}, "sites": [["Zn", "2b", "1/3", "2/3", 0], ["Zn", "2b", "1/3", "2/3", 0.4318], ["Mo", "6c", 0.1454, 0.8546, 0.6982], ["O", "2a", 0, 0, 0.0554], ["O", "2b", "1/3", "2/3", 0.8039], ["O", "6c", 0.1669, 0.8331, 0.3146], ["O", "6c", 0.4882, 0.5118, 0.5831]], "relaxed_in": "r²SCAN+U (U = 2.7 eV on Mo)", "starting_structure": "a measured one from the Crystallography Open Database"}, "values": {"band_gap_by_CAM-B3LYP_in_eV": 6.06}, "notes_on_the_results": {"notes": ["The DFT code calculated the crystal as relaxed in r²SCAN+U, with no atom moved, in CAM-B3LYP, which has 19% exact exchange at short range and 65% at long range, with parameters fitted to molecules.", "Band gap (CAM-B3LYP): 6.06 eV, direct, at M. r²SCAN+U's own gap is 2.40 eV, and direct."]}, "run_times": {"this_calculation": ["CAM-B3LYP single point (26 atoms, 48 k-points): 64 s on 16 vCPUs (Intel Xeon).", "The DFT code, double-range-separated hybrid single point with band energies (26 atoms, 48 k-points, bands at 5 k-points): 3.6 min on 16 vCPUs (Intel Xeon).", "Together these used 75 vCPU-minutes."]}}